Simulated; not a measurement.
{"series": "Loss of OSiMe3 from MCp2(OSiMe3) as a radical, in the gas", "what_changes": "the central atom, M", "about": "These values are gathered from the members' own records, and the series may have further members that aren't given here. A pair of members is compared in the methods that have both. The methods disagree on it if two put it in opposite orders, each by more than any stated margin, and it's otherwise too close to tell if one is within that margin. Signs are counted likewise. A percentage is null where the mean size is within the margin. Agreement between methods doesn't show that they're right.", "quantities": [{"quantity": "the reaction's enthalpy at 298 K, in kJ/mol", "methods_and_checks": ["Single points, in Gaussian bases, on PBE0-D3(BJ) structures, with shared vibrational and spin–orbit terms. CCSD(T) is in a triple-zeta basis, with MP2's correction to quadruple zeta. A member may never have been made. The check that follows covers only the members that are marked as within it. On 30 measured transition metals' bond enthalpies (nearly all to F, Cl or methyl, and none of them to Zr or Hf), ωB97M-V is off by a mean of 18 kJ/mol (4.8%), and passes the marks that were set beforehand."], "members": [{"member": "ScCp2(OSiMe3)", "note": "ωB97M-V's reaction energy is 30 kJ/mol below CCSD(T)'s 553 (both electronic), so the main value is unsure.", "ωB97M-V": 510.8, "PBE0-D3(BJ)": 497.1, "r²SCAN-D4": 502.2, "ωB97M(2)": 531.2, "CCSD(T)": 540.7}, {"member": "YCp2(OSiMe3)", "note": "The DFT code warned of YCp2 in CCSD(T) (large singles), so that method's value is less sure.", "ωB97M-V": 563.2, "PBE0-D3(BJ)": 538.5, "r²SCAN-D4": 537.1, "ωB97M(2)": 557.7, "CCSD(T)": 568.6}, {"member": "LaCp2(OSiMe3)", "note": "CCSD(T) is unsure for LaCp2, whose T1 diagnostic is 0.070.", "ωB97M-V": 551.5, "PBE0-D3(BJ)": 522.0, "r²SCAN-D4": 518.2, "ωB97M(2)": 545.3, "CCSD(T)": 554.6}], "agreement": {"margin": 4.0, "all methods": {"on_each_member's_sign": {"agree": 3, "disagree": 0}, "on_each_pair's_order": {"agree": 3, "disagree": 0}}, "PBE0-D3(BJ) against ωB97M-V": {"on_each_member's_sign": {"agree": 3, "disagree": 0}, "on_each_pair's_order": {"agree": 3, "disagree": 0}, "mean_difference": -22.6, "mean_absolute_difference_as_percent_of_the_mean_size": 4.2, "mean_absolute_difference_in_changes_between_members_as_percent_of_their_mean_size": 30.2}, "r²SCAN-D4 against ωB97M-V": {"on_each_member's_sign": {"agree": 3, "disagree": 0}, "on_each_pair's_order": {"agree": 3, "disagree": 0}, "mean_difference": -22.7, "mean_absolute_difference_as_percent_of_the_mean_size": 4.2, "mean_absolute_difference_in_changes_between_members_as_percent_of_their_mean_size": 47.1}, "ωB97M(2) against ωB97M-V": {"on_each_member's_sign": {"agree": 3, "disagree": 0}, "on_each_pair's_order": {"agree": 3, "disagree": 0}, "mean_difference": 2.9, "mean_absolute_difference_as_percent_of_the_mean_size": 2.0, "mean_absolute_difference_in_changes_between_members_as_percent_of_their_mean_size": 50.8}, "CCSD(T) against ωB97M-V": {"on_each_member's_sign": {"agree": 3, "disagree": 0}, "on_each_pair's_order": {"agree": 3, "disagree": 0}, "mean_difference": 12.8, "mean_absolute_difference_as_percent_of_the_mean_size": 2.4, "mean_absolute_difference_in_changes_between_members_as_percent_of_their_mean_size": 51.1}}}, {"quantity": "the length of the bond that breaks, in Å", "methods_and_checks": ["Relaxed in PBE0-D3(BJ), in the DFT code. On 33 measured gas-phase bond lengths, PBE0-D3(BJ) is off by a mean of 0.009 Å (0.5%), and passes the marks that were set beforehand."], "members": [{"member": "ScCp2(OSiMe3)", "PBE0-D3(BJ)": 1.903}, {"member": "YCp2(OSiMe3)", "PBE0-D3(BJ)": 2.046}, {"member": "LaCp2(OSiMe3)", "PBE0-D3(BJ)": 2.158}]}]}